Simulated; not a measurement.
{"material": "amorphous Si₉₅Al₅ oxynitride with 52% N", "nominal_atomic_percent": {"Al": 1.95, "N": 31.75, "O": 29.3, "Si": 37.0}, "how_its_cells_were_made": "The learned potential PET-MAD-S 1.6 cooled 6 melts of about 100 atoms (starting temperature 3600 to 4400 K) at 80 to 96 K/ps, with its pressure corrected to DFT's, to 45% of their starting temperature, and then to 300 K in a few ps. VASP, in r²SCAN+rVV10 without spin, then relaxed each glass's atoms and volume at 0 K. Springs kept the hot anions from pairing. So fast a quench leaves more disorder than a real glass has, and the composition may really crystallise or unmix.", "cells": 6, "density": {"method": "The volume that VASP's r²SCAN+rVV10 gave after the learned potential's quench.", "known_error": "It was 4% from the measured density (root mean square) in 45 oxide glasses and dense films.", "g_per_cm3": 2.75}, "thermal_conductivity": {"method": "Calculated by the harmonic theory of Allen and Feldman, in r²SCAN+rVV10 without spin, by our plane-wave PAW DFT code. That relaxed each cell's atoms again at its volume, to 0.003 eV/Å, and found its force constants by perturbation theory, at 500 eV and Γ. They were interpolated to 4×4×4 wavevectors, with the long-ranged forces of the Born charges. A mode's diffusivity sums its couplings to the others by the heat flux, and we gave that sum's delta function a Gaussian's standard deviation of 1.7 meV, which is four spacings of the lower half of the modes. The modes have Bose–Einstein statistics, and the structure is frozen at every temperature. Anharmonicity, the long free paths of sound waves, any electrons' heat and a film's interfaces are left out.", "known_error": "It usually reads low, and it failed its check on films. For about 55 bulk oxide glasses at room temperature, it gave a median 0.8 of the measured value, and 0.65 to 1.1 for eight in ten. About a quarter of those were measured as diffusivities, which we multiplied by our own heat capacities. For 19 oxide and nitride films the median was 0.8 too, but that range was 0.5 to 1.6, and it predicted the changes between one laboratory's films no better than assuming none. In–Zn and In–Ga–Zn oxides read 0.45 to 0.75, and no oxide of Hf or Zr could be checked. Other temperatures are nearly unchecked, and the cold values can be much lower still, as Si₃N₄'s was at 100 K.", "numerical_tests": "In tests on three to fourteen oxide cells each, other k-points, a higher cutoff or HSE06 moved the value at 300 K by under 2%. Twice the atoms moved Al₂O₃'s by 2%, and SiO₂'s by −1 ± 8%. VASP's force constants, with our own sum, agreed within 3% in two cells.", "cautions": ["Some of these results are doubtful; see the notes after them."], "at_300_k_w_per_m_k": 1.15, "its_standard_error_over_the_cells": 0.03, "by_cell_at_300_k_w_per_m_k": {"1": 1.2, "2": 1.21, "3": 1.05, "4": 1.17, "5": 1.15, "6": 1.11}, "thermal_diffusivity_at_300_k_mm2_per_s": 0.592, "by_temperature_w_per_m_k": {"100 K": 0.448, "150 K": 0.701, "200 K": 0.893, "250 K": 1.04, "300 K": 1.15, "400 K": 1.3, "500 K": 1.39, "600 K": 1.45}, "notes_on_the_results": {"cautions": ["In cells 2 and 4, halving or doubling the Gaussian changes the value at 100 K by 11 to 13%."]}}, "minimum_thermal_conductivity": {"method": "Cahill and Pohl's formula, for comparison, with the speeds of sound from Voigt's averages of VASP's r²SCAN+rVV10 elastic constants. For those a learned potential proposed how the ions follow a strain.", "known_error": "For about 75 oxides and nitrides, the value at 300 K was a median 1.0 times the measured one, and 0.7 to 1.6 for eight in ten. Such cells' Young's moduli average about a fifth under the measured ones, so the speeds are probably a tenth low.", "longitudinal_and_transverse_speeds_km_per_s": [8.41, 4.93], "at_300_k_w_per_m_k": 1.4, "at_high_temperature_w_per_m_k": 1.9}, "thermodynamics": {"method": "Our harmonic sums over the same r²SCAN+rVV10 modes of our DFT code, at constant volume.", "known_error": "They weren't checked against measurements. They leave out anharmonicity, expansion, the glass transition and the configurational entropy.", "heat_capacity_j_per_g_k": {"100 K": 0.195, "150 K": 0.348, "200 K": 0.485, "250 K": 0.605, "300 K": 0.706, "400 K": 0.86, "500 K": 0.963, "600 K": 1.03}, "vibrational_entropy_at_300_k_j_per_k_and_mole_of_atoms": 11.4, "zero_point_energy_mev_per_atom": 108.0}, "vibrations": {"method": "Our sums over the same harmonic r²SCAN+rVV10 modes and Allen–Feldman diffusivities of our DFT code, with the cells pooled. A participation ratio is 1 where all atoms share a mode's energy equally.", "known_error": "They weren't checked against measurements. In four cells of various glasses, VASP's wavenumbers agreed within about 5 cm⁻¹ (root mean square). So small a cell describes the lowest band poorly, and overstates a localised mode's participation ratio.", "columns": ["per cent of the modes", "their mean diffusivity in mm²/s", "per cent of the conductivity at 300 K", "their mean participation ratio at Γ", "per cent of the infrared intensity at Γ, by the Born charges of every cell"], "by_wavenumber_per_cm": {"0 to 100": [1.9, 1.552, 8.7, 0.29, 0.0], "100 to 200": [9.0, 0.851, 21.8, 0.47, 0.4], "200 to 300": [12.1, 0.708, 22.7, 0.47, 1.2], "300 to 400": [13.3, 0.609, 19.2, 0.49, 3.7], "400 to 500": [11.8, 0.484, 11.8, 0.47, 6.3], "500 to 600": [7.2, 0.443, 5.5, 0.43, 5.1], "600 to 700": [7.5, 0.383, 4.1, 0.35, 5.8], "700 to 800": [8.8, 0.245, 2.4, 0.31, 9.4], "800 to 900": [7.5, 0.196, 1.3, 0.23, 20.5], "900 to 1000": [7.9, 0.215, 1.1, 0.19, 23.9], "1000 to 1100": [6.6, 0.252, 0.8, 0.19, 13.9], "1100 to 1200": [4.6, 0.273, 0.5, 0.13, 7.5], "1200 to 1300": [1.5, 0.119, 0.1, 0.05, 1.7], "1300 to 1400": [0.1, 0.032, 0.0, 0.02, 0.3], "1400 to 1500": [0.1, 0.029, 0.0, 0.02, 0.4]}}, "dielectric_response": {"method": "Perturbation theory in r²SCAN+rVV10 by our DFT code, on a shifted 2×2×2 mesh, with the ions' part from the harmonic modes at Γ. One soft mode can dominate that part in a cell, so these are medians over every cell.", "known_error": "These weren't themselves checked against measurements. In 356 oxide cells both constants were a median 2% above those of a method in VASP, whose static constant erred by about 25% against measured oxides. That one was 1.6 to 1.8 times too high for five of nine films with much La or Zr, and only 0.4 to 0.6 of the four highest measured constants, those of Nb₂O₅, SrTa₂O₆, LaLuO₃ and a bismuth borate.", "electronic_dielectric_constant": 3.2, "static_dielectric_constant": 6.42, "mean_born_charges_e": {"Al": 2.76, "N": -2.22, "O": -1.86, "Si": 3.24}}, "run_times": ["r²SCAN+rVV10 relaxation, perturbation theory with a field and Allen–Feldman sums in our DFT code, 6 runs (100 to 103 atoms): 279 to 438 s each on 16 vCPUs (AMD EPYC)."]}